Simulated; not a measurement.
{"formula": "La2NI2F", "space_group": "Ibam", "property": "orbital make-up of the electronic states", "method": {"name": "r²SCAN+rVV10, with Löwdin's projections of the states", "program": "our DFT code", "known_error": "In our tests on 61 crystals, our DFT code and VASP agreed within 0.05 eV on a centre and 1 point on a share nine times in ten, but another choice of orbitals often changes a share by 10 to 60% of itself, and typically moves a centre by 0.1 eV, or by 0.3 for an early metal's d and 0.7 for a metal's p."}, "notes": ["Our DFT code projects the states on free atoms' orbitals, made orthogonal by Löwdin's method, and our own script averages over energy, so counts and shares are approximate.", "A shell's centre is the mean energy of the middle 80% of its filled states, over all its element's atoms, and its marks are the means around their 10% and 90% points. Its count includes its share of the bonds, so a formally empty shell has one too.", "What a shell has below the lowest energy that is counted, as in the 2s bands of N, O and F, is left out, so its count can be short.", "Energies are from the valence-band top, and states are counted down to −12 eV. A shell may have gaps between its marks, so its centre is a mean and needn't be a level. Weight in a distant band can pull a mark far out, and the centre too.", "The shares of the highest filled and the lowest empty state are means over any states that are degenerate with them. Those within 0.3 eV can differ, since a flatter band nearby can outweigh that state.", "The rest of the states lies in shells that aren't named, such as most elements' outer s, or in no orbital, as between the atoms. Most metals' empty p shells aren't projected on, so their neighbours' counts and shares take in part of that weight.", "The d shell of La is wide enough to take in part of the neighbours' states, so its weight in the filled states can be too high.", "The f shell of La is empty in the free atom, so its count is mixed in from other states, and its weight in the filled states depends much on the projection.", "r²SCAN puts the empty f levels of La too low, so their share of the lowest empty states can be too high.", "These states are calculated without spin–orbit coupling, which would split I 5p.", "The remaining notes are on the crystal's structure and ground state.", "The gap of a halide in r²SCAN+rVV10 is typically 25 to 35% too narrow, by our tests.", "With spin–orbit coupling a gap in r²SCAN+rVV10 is usually too narrow, so it needn't be nearer the real one than the gap without."], "structure": {"cell": {"a": 6.004, "b": 17.929, "c": 5.967}, "sites": [["La", "8j", 0.2168, 0.0688, 0], ["N", "4a", 0, 0, 0.25], ["I", "8j", 0.2403, 0.3313, 0], ["F", "4b", 0.5, 0, 0.25]], "relaxed_in": "r²SCAN+rVV10", "starting_structure": "a calculated one from the Alexandria database"}, "values": {"filled_shells": {"La 5d": {"electrons_per_atom": 1.5, "centre_eV": -2.66, "lower_mark_eV": -9.5, "upper_mark_eV": -0.7}, "La 4f": {"electrons_per_atom": 0.2, "centre_eV": -1.19, "lower_mark_eV": -6.1, "upper_mark_eV": -0.2}, "N 2p": {"electrons_per_atom": 3.8, "centre_eV": -0.87, "lower_mark_eV": -1.9, "upper_mark_eV": -0.3}, "I 5p": {"electrons_per_atom": 5.3, "centre_eV": -1.82, "lower_mark_eV": -2.8, "upper_mark_eV": -0.7}, "F 2p": {"electrons_per_atom": 5.5, "centre_eV": -5.51, "lower_mark_eV": -5.8, "upper_mark_eV": -5.1}}, "shares_within_0.3_eV_of_the_valence_band_top_percent": {"N 2p": 46, "I 5p": 36, "La 4f": 7, "La 5d": 7, "F 2p": 1, "the rest": 3}, "shares_within_0.3_eV_of_the_conduction_band_bottom_percent": {"La 5d": 59, "La 4f": 28, "I 5p": 2, "the rest": 11}, "shares_of_the_highest_filled_state_percent": {"N 2p": 46, "I 5p": 39, "La 4f": 7, "La 5d": 6, "the rest": 2}, "shares_of_the_lowest_empty_state_percent": {"La 5d": 62, "La 4f": 24, "I 5p": 1, "the rest": 13}}, "ground_state": {"method": "r²SCAN+rVV10", "program": "our DFT code", "energy_above_hull_meV_per_atom": 0, "magnetic_order": "none"}, "run_times": {"this_property": ["Our DFT code, r²SCAN+rVV10 single point with density of states (12 atoms, 5×5×5 k-mesh, 10×10×10 k-mesh for the density of states): 63 s on 16 vCPUs (Intel Xeon)."]}}